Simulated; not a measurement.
{"formula": "Rb2HfI4Br2", "space_group": "I4/mmm", "property": "refractive index and optical absorption", "method": {"name": "r²SCAN+rVV10 by independent particles, moved to HSE06's gap, without excitons, local fields, phonons or spin–orbit coupling", "program": "dft", "known_error": "In our tests on 54 crystals with direct gaps over 1.2 eV, it missed the refractive index measured below the gap by 3% on average, while Abbe numbers were about a quarter too high, and absorption near the edge was often only half the measured."}, "notes": ["If p, d or f levels of I form a band edge, spin–orbit coupling mixes them, which can brighten a weak or forbidden transition, though not one that parity forbids, and can shrink the spread between polarisations.", "The onsets share the error of HSE06's gap. In our tests on 150 semiconductors to which it gave 1 to 4 eV, HSE06 missed the measured gap by 0.3 eV on average, and was up to about 1 eV too narrow in ionic ones.", "The remaining notes are on the crystal's structure and ground state.", "The gap of a halide in r²SCAN+rVV10 is typically 25 to 35% too narrow, by our tests.", "With spin–orbit coupling a gap in r²SCAN+rVV10 is usually too narrow, so it needn't be nearer the real one than the gap without."], "caution": "Some of these results are doubtful; see the notes after them.", "structure": {"cell": {"a": 8.149, "c": 10.539}, "sites": [["Rb", "4d", 0, 0.5, 0.25], ["Hf", "2a", 0, 0, 0], ["I", "8h", 0.2479, 0.2479, 0], ["Br", "4e", 0, 0, 0.2443]], "relaxed_in": "r²SCAN+rVV10", "starting_structure": "a calculated one, made by putting other elements into a structure from the Materials Project or the Crystallography Open Database and relaxing it with the learned potential PET-OMat"}, "values": {"refractive_index_at_long_wavelengths": 2.01, "electronic_permittivity": 4.05, "refractive_index_at_589_nm": 2.12, "refractive_index_at_589_nm_by_polarisation": {"across c": 2.14, "along c": 2.06}, "birefringence_at_long_wavelengths": 0.054, "birefringence_at_589_nm": 0.078, "abbe_number": 12, "onset_of_direct_absorption_at_1_per_μm_eV": 3.34, "onset_above_band_gap_eV": 0.28, "onset_of_direct_absorption_at_10_per_μm_eV": 3.52, "direct_absorption_at_589_nm_per_μm": 0, "efficiency_of_an_ideal_solar_cell_0.5_μm_thick_by_direct_absorption_percent": 2.2}, "ground_state": {"method": "r²SCAN+rVV10", "program": "dft", "energy_above_hull_meV_per_atom": 8, "magnetic_order": "none"}, "notes_on_the_results": {"notes": ["Every transition is moved up by 0.62 eV, which makes the least direct gap 3.06 eV, as in HSE06. That is also its band gap.", "The transition across r²SCAN+rVV10's least direct gap, at Γ, is forbidden or nearly so: its Kane energy 2|p|²/m is under 0.01 eV. The first transition at that point whose mean Kane energy is 1 eV or more lies 0.29 eV higher.", "Some polarisation reaches 1 per μm at 3.31 eV, and at 3.64 eV all of them do, a spread of 0.32 eV. By axis, it is first reached at 3.31 eV across c and 3.64 eV along c.", "Up to 10 eV, the mean ε₂, smoothed by 0.1 eV, has peaks of 3.2 at 3.7 eV, 4.6 at 4.2 eV, 3.0 at 6.2 eV and 6.0 at 8.0 eV.", "Sunlight (AM1.5G) offers 1.5 mA/cm² above the band gap of 3.06 eV, of which a film 500 nm thick on a mirror, with no reflection at its front, absorbs 0.9. With only the radiative loss of a perfect absorber with that gap, a film's efficiency would be 2.2%.", "Spin–orbit coupling, which is left out, narrows the least direct gap by 0.17 eV, and may move the onsets by as much.", "The remaining notes are on the crystal's structure and ground state.", "The crystal's relaxation began in space group I4/m with 9 atoms in the primitive cell, and ended within 0.03 Å of the higher symmetry of space group I4/mmm."]}, "run_times": {"this_property": ["HSE06 single point with band energies (9 atoms, 3×3×3 k-mesh, bands at 6 k-points): 34 s on 16 vCPUs (Intel Xeon).", "r²SCAN+rVV10 single point with independent-particle optics (9 atoms, 4×4×4 k-mesh, 127 bands, k·p interpolation between the k-points): 67 s on 4 vCPUs (Intel Xeon).", "r²SCAN+rVV10 single point with independent-particle optics (9 atoms, 4×4×4 k-mesh, 1 k-point for the optics, 25 empty bands): 36 s on 4 vCPUs (Intel Xeon).", "Together these used 16 vCPU-minutes."]}}